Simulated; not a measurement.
{"material": "amorphous SiO₂/largely crystalline HfO₂ with an oxide layer of 75% Po and 25% In", "family": "dipole layers between amorphous silica and largely crystalline hafnia", "design": {"dopant": "Po", "codopant": "In", "share": 25}, "added_cations_1e14_per_cm2": {"In": 1.81, "Po": 5.44}, "method": "Learned potentials made this structure. NEP89 quenched the two films, and PET-MAD relaxed them, and then, with every mass set to 25 u, melted the middle of the stack at 5000 K, held it at 3200 K for 4.5 ps, cooled it to 1400 K in 9 ps and then to 100 K, and relaxed it. r²SCAN at 500 eV (PAW, Γ point, dipole correction) then relaxed it for up to 12 steps, towards 0.12 eV/Å. Atoms tagged 0 stayed where the potentials put them, and those tagged 2 moved as one body. The undoped stacks' and crystalline oxides' values were calculated beforehand in the DFT code, with the same PAW files. A threshold shift is the vacuum step of a blank, which is the same stack with a layer of HfO₂, less this stack's.", "check_against_measurements": "This method missed its check: for six elements, differences between mean shifts were 0.32 V off, where 0.25 was allowed and predicting no change gives 0.44. That supports a large change's direction, and not its size. The other quantities are unchecked. No measured shift was compared for In. No measured shift was compared for Po.", "limits": "There is no silicon channel, gate metal or fixed charge, and the layer was put at the interface by hand. The potentials have no explicit long-range electrostatics. PET-MAD's energies favour large dipoles more than r²SCAN's do, so it probably exaggerates differences between layers. The slab's free faces can set its gap. The melt's height is fixed by an assumed volume for each oxide, which the added thickness mostly repeats.", "note": "This is one small glass. Its step scatters from glass to glass by 0.6 to 1.2 V, depending on the layer, so only the mean of many is a prediction. A state's shares are as the DFT code divides it among the atoms, and another division would give other shares.", "zero_of_the_shifts": "The blank only adds HfO₂ to HfO₂, which should shift nothing, yet its vacuum step lies 0.26 ± 0.05 V from that of the stack with no layer, for an unknown cause. So the zero of these shifts is unsure by about that much, and those from the blank were mostly more negative than the measured ones.", "threshold_shift_of_all_cells_V": {"mean": -0.716, "standard_error": 0.068, "cells": 125, "mean_from_the_stack_with_no_layer": -0.455}, "r2SCAN": {"vacuum_step_hafnia_less_silica_eV": -0.858, "slab_gap_eV": 2.937, "highest_filled_state_shares": {"Si": 0.0, "O": 0.96, "Hf": 0.04, "Po": 0.0, "In": 0.0}, "lowest_empty_state_shares": {"Si": 0.0, "O": 0.45, "Hf": 0.07, "Po": 0.46, "In": 0.01}, "threshold_shift_V": -1.234, "largest_force_left_eV_per_angstrom": 0.613, "dopants": {"In": {"effective_coordination_number": 4.82, "oxygen_bond_angstrom": 2.118, "share_of_its_oxygens_on_Si": 0.64, "share_of_its_oxygens_on_Hf": 0.45}, "Po": {"effective_coordination_number": 3.61, "oxygen_bond_angstrom": 2.082, "share_of_its_oxygens_on_Si": 0.45, "share_of_its_oxygens_on_Hf": 0.55}}, "Si_O_Si_bridges": 40, "oxygens_on_one_Si": 16, "O_O_bonds": 0}, "structure_from_the_learned_potentials": {"cell_angstrom": [10.5, 10.5, 30.0], "elements": "Si O Si Si Si O O O O Si O O Si O O O O O Si O O Si O O Si Si O Si O Si O O O O Si O O Si O Si O O O Si Si O Si Si Si O Si O O O Si O O O O O O O O Si O O O O O Si O O O Hf Hf Hf Hf Hf Hf O Hf O Hf O O O O O Hf Hf O O O O Hf O O O Hf O O O O O Hf O O O O Hf Hf Hf Hf O O O O O O O O Hf O Hf O O O Hf O O O O Hf O O O O Hf O Hf O O Hf O Po O O O O In Po Po O O O Po O Po O O O O O In O O Po", "tags": "11110110001110111110001100100110001001000111100100111100011001000011011112122121111121212221122221111212121121221211221111211221112211222222122211111111111111111111111", "positions_angstrom": [[9.168, 8.198, 12.188], [5.015, 9.726, 13.492], [3.972, 8.444, 13.281], [2.622, 7.865, 9.65], [8.864, 7.868, 6.625], [9.222, 1.684, 12.494], [1.865, 7.569, 11.064], [5.533, 2.681, 6.962], [7.373, 4.471, 6.322], [2.384, 2.802, 9.178], [5.909, 3.354, 13.701], [9.101, 3.577, 10.577], [5.554, 6.615, 11.386], [10.433, 10.126, 8.853], [3.273, 9.366, 9.665], [8.7, 1.071, 10.054], [8.795, 8.431, 10.607], [3.328, 1.622, 9.881], [7.889, 7.456, 9.692], [9.747, 3.645, 5.674], [7.304, 3.575, 8.766], [9.928, 2.061, 6.054], [7.919, 8.11, 13.144], [2.114, 7.338, 18.542], [4.35, 5.27, 9.082], [6.373, 3.944, 7.473], [10.039, 6.804, 12.167], [0.784, 9.171, 7.841], [3.167, 4.187, 8.963], [1.102, 6.504, 12.015], [1.448, 5.112, 11.319], [6.188, 0.344, 5.944], [8.029, 0.079, 7.789], [1.421, 7.861, 8.527], [1.689, 3.597, 11.787], [2.064, 2.247, 7.715], [4.922, 0.519, 8.296], [5.832, 10.193, 14.834], [10.311, 8.581, 6.704], [8.949, 4.845, 6.455], [3.718, 6.763, 9.162], [1.822, 7.524, 15.807], [10.228, 9.363, 12.682], [8.56, 4.469, 9.338], [4.153, 0.233, 9.67], [1.906, 10.106, 7.158], [2.13, 1.106, 6.581], [8.489, 2.19, 11.158], [5.07, 1.144, 6.796], [5.334, 5.141, 7.814], [10.223, 2.144, 13.668], [4.36, 7.653, 11.91], [5.254, 0.14, 10.858], [8.227, 5.894, 9.968], [7.746, 10.481, 6.183], [3.649, 1.097, 5.998], [9.071, 6.394, 5.95], [5.083, 5.259, 10.547], [6.748, 0.845, 14.041], [9.815, 1.931, 7.683], [0.899, 1.515, 5.583], [2.536, 9.176, 13.298], [9.45, 4.824, 8.012], [9.256, 0.728, 8.622], [8.181, 7.773, 8.11], [7.981, 8.925, 5.744], [3.235, 3.36, 12.314], [6.9, 2.358, 11.447], [8.751, 1.072, 5.466], [1.378, 6.086, 15.188], [6.374, 7.532, 10.292], [1.293, 2.866, 10.371], [0.822, 9.36, 19.697], [7.078, 9.243, 24.105], [3.785, 6.877, 16.465], [8.828, 6.659, 23.006], [5.325, 1.408, 23.003], [3.578, 6.691, 20.025], [5.326, 6.657, 23.007], [7.374, 5.986, 18.388], [7.329, 5.542, 20.406], [6.6, 3.819, 19.548], [0.358, 4.363, 20.523], [6.153, 5.983, 12.747], [1.825, 0.038, 24.474], [8.79, 4.079, 20.659], [0.081, 5.251, 22.527], [9.71, 7.644, 17.954], [0.077, 9.246, 24.106], [1.826, 6.658, 23.01], [0.073, 10.5, 22.522], [3.558, 2.788, 15.11], [1.881, 1.274, 20.853], [3.574, 10.495, 22.519], [0.077, 3.994, 24.108], [7.078, 2.521, 22.716], [1.824, 2.844, 24.531], [4.332, 3.308, 18.344], [9.224, 5.617, 17.288], [5.02, 1.576, 20.825], [9.408, 10.042, 15.863], [8.828, 8.095, 24.533], [2.324, 3.992, 20.344], [5.326, 0.036, 24.476], [8.28, 2.583, 19.313], [0.078, 7.776, 22.715], [4.377, 7.482, 14.525], [0.017, 5.444, 18.884], [8.824, 0.037, 24.48], [3.268, 2.386, 19.831], [8.828, 1.408, 23.005], [3.577, 9.244, 24.104], [0.064, 0.642, 20.336], [1.826, 8.098, 24.534], [9.646, 0.58, 18.415], [10.496, 5.486, 15.725], [7.078, 10.494, 22.52], [3.576, 7.77, 22.718], [5.46, 6.406, 20.823], [6.923, 1.054, 18.738], [4.399, 5.974, 18.267], [5.877, 4.598, 17.771], [0.076, 2.528, 22.713], [4.126, 1.969, 16.81], [3.863, 8.63, 19.941], [7.078, 7.77, 22.716], [8.824, 5.286, 24.477], [2.692, 9.275, 18.36], [8.752, 1.241, 20.896], [8.984, 6.793, 20.784], [5.327, 2.844, 24.53], [3.573, 5.243, 22.524], [0.236, 7.429, 19.691], [4.056, 0.496, 18.674], [7.074, 5.244, 22.522], [3.576, 2.521, 22.716], [5.324, 5.285, 24.48], [3.575, 3.992, 24.107], [8.828, 2.845, 24.533], [1.824, 1.41, 23.002], [8.228, 7.05, 16.009], [5.327, 8.095, 24.53], [7.077, 3.992, 24.105], [1.826, 5.287, 24.486], [5.689, 10.428, 19.854], [5.978, 2.924, 16.561], [8.503, 3.707, 17.524], [1.565, 10.228, 16.774], [4.059, 8.671, 17.136], [7.34, 2.642, 15.1], [4.156, 4.42, 14.043], [5.352, 1.525, 12.408], [1.606, 6.301, 13.565], [10.475, 2.625, 19.511], [5.517, 5.631, 15.882], [0.402, 1.387, 16.988], [9.326, 2.716, 14.889], [0.793, 9.386, 14.456], [1.654, 6.508, 20.891], [2.668, 5.215, 15.7], [4.946, 0.42, 15.92], [0.706, 3.25, 13.021], [2.217, 1.994, 17.941], [6.738, 7.025, 14.448], [6.647, 8.976, 15.475], [0.702, 0.997, 14.327], [8.254, 8.889, 17.023]]}, "structure_after_r2SCAN": {"cell_angstrom": [10.5, 10.5, 30.0], "elements": "Si O Si Si Si O O O O Si O O Si O O O O O Si O O Si O O Si Si O Si O Si O O O O Si O O Si O Si O O O Si Si O Si Si Si O Si O O O Si O O O O O O O O Si O O O O O Si O O O Hf Hf Hf Hf Hf Hf O Hf O Hf O O O O O Hf Hf O O O O Hf O O O Hf O O O O O Hf O O O O Hf Hf Hf Hf O O O O O O O O Hf O Hf O O O Hf O O O O Hf O O O O Hf O Hf O O Hf O Po O O O O In Po Po O O O Po O Po O O O O O In O O Po", "tags": "11110110001110111110001100100110001001000111100100111100011001000011011112122121111121212221122221111212121121221211221111211221112211222222122211111111111111111111111", "positions_angstrom": [[9.188, 8.339, 12.165], [4.751, 9.994, 13.581], [3.882, 8.614, 13.219], [2.64, 7.888, 9.613], [8.864, 7.868, 6.625], [9.119, 1.848, 12.492], [1.91, 7.65, 11.036], [5.533, 2.681, 6.962], [7.373, 4.471, 6.322], [2.384, 2.802, 9.178], [5.871, 3.39, 13.642], [9.153, 3.603, 10.524], [5.533, 6.715, 11.352], [10.433, 10.126, 8.853], [3.275, 9.386, 9.613], [8.725, 1.078, 10.066], [8.906, 8.414, 10.553], [3.361, 1.645, 9.907], [7.921, 7.468, 9.689], [9.747, 3.645, 5.674], [7.304, 3.575, 8.766], [9.928, 2.061, 6.054], [7.819, 8.189, 12.93], [2.456, 7.95, 18.24], [4.35, 5.27, 9.082], [6.373, 3.944, 7.473], [10.158, 7.024, 12.377], [0.784, 9.171, 7.841], [3.167, 4.187, 8.963], [1.152, 6.604, 11.989], [1.272, 5.241, 11.158], [6.188, 0.344, 5.944], [8.029, 0.079, 7.789], [1.421, 7.861, 8.527], [1.618, 3.783, 11.743], [2.064, 2.247, 7.715], [4.922, 0.519, 8.296], [5.942, 10.382, 14.593], [10.311, 8.581, 6.704], [8.949, 4.845, 6.455], [3.718, 6.763, 9.162], [1.749, 7.738, 15.618], [10.093, 9.59, 12.7], [8.558, 4.491, 9.324], [4.164, 0.232, 9.667], [1.906, 10.106, 7.158], [2.13, 1.106, 6.581], [8.457, 2.26, 11.092], [5.07, 1.144, 6.796], [5.334, 5.141, 7.814], [10.184, 2.329, 13.595], [4.413, 7.838, 11.87], [5.251, 0.129, 10.864], [8.221, 5.902, 9.983], [7.746, 10.481, 6.183], [3.649, 1.097, 5.998], [9.071, 6.394, 5.95], [5.08, 5.318, 10.545], [6.769, 0.859, 13.524], [9.815, 1.931, 7.683], [0.899, 1.515, 5.583], [2.396, 9.216, 13.144], [9.45, 4.824, 8.012], [9.256, 0.728, 8.622], [8.181, 7.773, 8.11], [7.981, 8.925, 5.744], [3.135, 3.641, 12.352], [6.862, 2.508, 11.241], [8.751, 1.072, 5.466], [1.531, 6.238, 15.045], [6.403, 7.588, 10.266], [1.315, 2.906, 10.385], [1.189, 10.049, 19.434], [7.452, 10.052, 23.901], [3.73, 7.352, 16.428], [9.202, 7.468, 22.802], [5.699, 2.217, 22.8], [3.916, 7.233, 19.872], [5.7, 7.466, 22.804], [7.653, 6.636, 18.172], [7.673, 6.222, 20.212], [6.949, 4.47, 19.408], [0.725, 5.102, 20.375], [6.067, 6.038, 12.721], [2.198, 0.847, 24.271], [9.167, 4.809, 20.484], [0.455, 6.06, 22.323], [9.95, 8.249, 17.695], [0.451, 10.055, 23.902], [2.2, 7.467, 22.807], [0.447, 11.309, 22.318], [3.66, 3.004, 15.227], [2.26, 2.029, 20.694], [3.948, 11.304, 22.316], [0.451, 4.803, 23.904], [7.452, 3.33, 22.512], [2.198, 3.653, 24.328], [4.65, 3.876, 18.16], [9.552, 6.121, 17.122], [5.41, 2.317, 20.637], [9.292, 10.24, 15.55], [9.202, 8.904, 24.329], [2.781, 4.846, 20.096], [5.7, 0.845, 24.273], [8.658, 3.255, 19.163], [0.452, 8.585, 22.512], [4.29, 7.627, 14.431], [0.4, 6.115, 18.688], [9.198, 0.846, 24.277], [3.635, 3.146, 19.748], [9.202, 2.217, 22.802], [3.951, 10.053, 23.9], [0.478, 1.367, 20.102], [2.2, 8.907, 24.33], [10.093, 1.442, 18.14], [10.665, 5.572, 15.539], [7.452, 11.303, 22.316], [3.95, 8.579, 22.515], [5.816, 7.102, 20.626], [7.344, 1.621, 18.675], [4.68, 6.535, 18.12], [6.186, 5.163, 17.59], [0.45, 3.337, 22.509], [4.635, 2.357, 16.817], [4.237, 9.18, 19.666], [7.451, 8.58, 22.513], [9.197, 6.095, 24.274], [3.047, 9.923, 18.197], [9.178, 1.923, 20.701], [9.332, 7.544, 20.539], [5.7, 3.653, 24.326], [3.947, 6.052, 22.32], [0.535, 8.115, 19.403], [4.578, 0.991, 18.479], [7.448, 6.054, 22.318], [3.95, 3.33, 22.513], [5.698, 6.094, 24.276], [3.949, 4.801, 23.904], [9.202, 3.654, 24.33], [2.198, 2.219, 22.798], [8.478, 7.344, 15.742], [5.701, 8.904, 24.327], [7.451, 4.801, 23.902], [2.2, 6.096, 24.283], [6.111, 11.108, 19.853], [6.358, 3.413, 16.493], [8.85, 4.314, 17.44], [1.778, 10.792, 16.568], [4.102, 9.272, 16.682], [7.316, 2.548, 14.913], [4.242, 4.599, 14.039], [5.316, 1.682, 12.178], [1.852, 6.237, 13.433], [10.906, 3.371, 19.411], [5.656, 5.96, 15.736], [0.94, 2.096, 16.785], [9.322, 2.763, 14.9], [0.758, 9.692, 14.383], [1.959, 7.288, 20.674], [2.835, 5.504, 15.712], [5.776, 0.991, 15.743], [0.568, 3.508, 12.946], [2.623, 2.359, 17.968], [6.77, 7.144, 14.332], [6.616, 9.097, 15.251], [0.802, 1.248, 14.101], [8.267, 9.109, 16.756]]}, "run_times": ["melt and quench of 2 cells with the learned potential PET-MAD, 64 runs (167 atoms): 2,156 to 4,934 s each on 4 vCPUs (AMD EPYC, Intel Xeon).", "r²SCAN relaxation, 125 runs (167 atoms): 555 to 2,486 s each on 16 vCPUs (AMD EPYC, Intel Xeon).", "HSE06 single point, 4 runs (167 atoms): 668 to 1,699 s each on 16 vCPUs (AMD EPYC, Intel Xeon)."]}